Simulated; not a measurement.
{"title": "Diffusion of Y through TiB₂, by Ti vacancies", "series": ["Guests in TiB₂, on the Ti site", "Y in conducting borides, oxides and phosphides, on a metal's site"], "method": "Plane-wave PAW DFT in our DFT code, in a neutral periodic cell of the ideal crystal, of fixed size, at 0 K, with no zero-point energy or spin–orbit coupling. The learned potential PET-OMat-S 1.0 proposed starting structures, and gives none of the values. r²SCAN relaxed them with quicker settings: a 2×2×2 k-mesh, a smearing of 0.2 eV, coarser grids, larger cores for a host's late metals, and plane waves that fade out around 390 eV. r²SCAN's energies are single points at those structures, on a 6×6×5 mesh (interpolated from a coarser one) with that cutoff at 390 eV and a search for lower electronic and magnetic states, and are extrapolated from a smearing of 0.1 eV to none. PBEsol, RPBE and optB86b-vdW gave single points on the coarse mesh, with spin only where r²SCAN has moments and with those structures stretched to each one's own lattice, and take r²SCAN's correction for the mesh.", "search": "The potential found 6 forms and tried 46 paths between them. r²SCAN then made 7 relaxations, screened the saddles that could matter by single points, and made 4 climbing-image elastic bands, from bent starts. No saddle's vibrations were calculated. The search allows one vacancy, within 5.5 Å of the guest, and at most one host atom on a wrong site, so it leaves out clusters of vacancies. This is diffusion through the perfect lattice, while in a real film grain boundaries are often much faster.", "definitions": "The migration barrier is the highest saddle of the lowest path found on which the guest can travel without end, over the defect's lowest form. The pair has to travel as a whole, so the vacancy must also get round the guest, or leave it and come back. A binding energy is positive where the two attract. The activation energies are the highest saddle over the lone guest on its site, with and without the cost of making the vacancy, and hold at low temperature while few guests are paired. But where a vacancy costs less than the binding energy, most guests on these sites are paired in equilibrium, so the one with equilibrium vacancies counts from the pair, and equals the migration barrier. Clusters aren't allowed for. A guest that prefers another sort of site has to pay that difference too. A removed host atom goes to a reservoir at either of two limits. Each is where the host meets that pure element (hexagonal close-packed Ti; α-rhombohedral B) or, if that comes first, where the other element's vacancies cost nothing. Each method has its own limits, which are named as in r²SCAN. These are outer bounds, which ignore antisites, the host's other compounds and any that the guest would form. A relaxation volume is by how much the defect would swell the crystal at a fixed shape (which the bulk modulus also assumes), and directions are on the conventional cell's three axes.", "known_errors": "Against measurements, the main method's activation energies with equilibrium vacancies, taken at a pure element's chemical potential or midway between the two and not at these records' narrower limits, were 51% off on average (2.25 eV, and at worst 101% too high, for Mo in MoSi₂) for 10 cases in TiC, ZrC, NbC, NiAl, MoSi₂, TiSi₂, CoSi₂ and TiN, and 9 were too high. That misses our mark for the values. The other functionals erred alike. The cell's size and the search's limits explain a part. The rest, which wasn't tested, is probably that real samples are off stoichiometry, and diffuse by clusters of defects or along boundaries. So diffusion in a real film may be many decades faster. The barrier wasn't checked apart from the other terms. In tests, a final mesh 1.6 times as dense moved 9 barriers by 0.01 eV on average (0.4% of their size, and 0.03 eV at most), and 21 vacancies' formation energies by 0.03 eV on average (1.4% of their size, and 0.13 eV at most). Cells of twice the size moved 14 barriers by 0.09 eV on average (3.0% of their size, and 0.39 eV at most), and 12 vacancies' formation energies by 0.07 eV on average (2.3% of their size, and 0.29 eV at most). VASP in our DFT code's place moved 7 barriers by 0.01 eV on average (0.3% of their size, and 0.02 eV at most), and 4 vacancies' formation energies by 0.01 eV on average (0.3% of their size, and 0.02 eV at most). The search can miss a lower path or form. Of 53 routes that a test searched again, twice as hard and with other potentials, 4 ended with a saddle or a resting form over 0.1 eV lower, and 2 with one that much higher, by up to 23% of the barrier. Binding energies are less sure in proportion. The denser mesh moved 7 of them by 0.03 eV on average (9% of their size, and 0.06 eV at most), and the larger cells moved 10 by 0.04 eV (10%, and 0.14 eV at most).", "host": {"name": "TiB₂", "structure": "AlB₂ type", "space_group": "P6/mmm (191)", "r²SCAN lattice constants, Å": [3.025, 3.025, 3.222], "r²SCAN bulk modulus, GPa": 263, "supercell": "192 sites, at least 12.1 Å from their images", "formation energy, eV per atom": {"r²SCAN": -1.12, "PBEsol": -1.13, "RPBE": -1.04, "optB86b-vdW": -1.1}, "r²SCAN mean Bader charges, e": {"Ti": 1.54, "B": -0.77}, "r²SCAN chemical potentials, in eV from the pure elements'": {"Ti-rich": {"Ti": 0.0, "B": -1.68}, "B-rich": {"Ti": -3.36, "B": 0.0}}}, "values": {"migration barrier, eV": {"r²SCAN": 5.82, "PBEsol": 5.97, "RPBE": 5.57, "optB86b-vdW": 5.75}, "vacancy's formation energy, eV": {"against pure Ti": {"r²SCAN": 5.19, "PBEsol": 5.6, "RPBE": 4.92, "optB86b-vdW": 5.27}, "Ti-rich": {"r²SCAN": 5.19, "PBEsol": 5.6, "RPBE": 4.92, "optB86b-vdW": 5.27}, "B-rich": {"r²SCAN": 1.82, "PBEsol": 2.21, "RPBE": 1.81, "optB86b-vdW": 1.98}}, "activation energy with equilibrium vacancies, eV": {"Ti-rich": {"r²SCAN": 11.13, "PBEsol": 11.69, "RPBE": 10.59, "optB86b-vdW": 11.13}, "B-rich": {"r²SCAN": 7.77, "PBEsol": 8.3, "RPBE": 7.48, "optB86b-vdW": 7.84}}, "binding energy of the lowest pair, eV": {"r²SCAN": -0.13, "PBEsol": -0.11, "RPBE": -0.1, "optB86b-vdW": -0.11}, "activation energy at a fixed concentration of vacancies, eV": {"r²SCAN": 5.95, "PBEsol": 6.09, "RPBE": 5.67, "optB86b-vdW": 5.86}, "r²SCAN binding energy of a pair 5.24 Å apart, eV": -0.13, "the path's highest hop that moves the guest": {"in which": "the guest moves 2.89 Å", "its top over the lowest pair, eV": {"r²SCAN": 4.56, "PBEsol": 4.66, "RPBE": 4.44, "optB86b-vdW": 4.52}}, "directions": "That barrier is for travel within the (0 0 1) plane or any equivalent. A vacancy that goes further than 5.5 Å from the guest wasn't tried, and might open more directions at that barrier.", "migration barrier in all three dimensions (an upper bound), eV": {"r²SCAN": 10.87, "PBEsol": 10.7, "RPBE": 10.34, "optB86b-vdW": 10.62}, "agreement": "r²SCAN, PBEsol, RPBE and optB86b-vdW put the migration barrier from 5.57 to 5.97 eV, a spread of 7% of r²SCAN's value."}, "rates": {"about": "Each is log₁₀ of a rate in s⁻¹, as ν exp(−E/kT) with that functional's energy. ν is 8.1 THz, the frequency in a sine-shaped well of the limiting hop's r²SCAN height, length and mass. That leaves out the entropy and the number of equivalent hops, which can add two or more decades, and an error of 0.1 eV is 0.75 decades at 400 °C.", "one pair's passages over the highest saddle": {"100 °C": {"r²SCAN": -65.7, "PBEsol": -67.8, "RPBE": -62.3, "optB86b-vdW": -64.7}, "400 °C": {"r²SCAN": -30.7, "PBEsol": -31.8, "RPBE": -28.8, "optB86b-vdW": -30.1}, "800 °C": {"r²SCAN": -14.4, "PBEsol": -15.1, "RPBE": -13.2, "optB86b-vdW": -14.1}}}, "the lowest form, in r²SCAN": {"form": "The guest is on a site of Ti, 0.0 Å from its centre. Empty site: Ti (5.2 Å from the guest).", "guest's nearest atoms' distances, Å": {"B": [2.45, 2.45, 2.45, 2.45, 2.45, 2.45, 2.45, 2.45, 2.45, 2.45, 2.46, 2.46], "Ti": [3.04, 3.04, 3.05, 3.05, 3.05, 3.05]}, "guest's Bader charge, e": 1.5, "guest's Bader volume, Å³": 11.0, "guest's moment, μB": 0.0, "relaxation volume, Å³": 8.4, "atoms around the guest (x y z from it, Å)": "B 1.54 -0.89 -1.68; B 1.54 -0.89 1.68; B 0.00 1.78 1.68; B 0.00 1.78 -1.68; B -1.54 0.89 1.68; B 0.00 -1.78 -1.68; B -1.54 0.89 -1.68; B 0.00 -1.78 1.68; B -1.54 -0.89 1.68; B -1.54 -0.89 -1.68; B 1.55 0.89 1.69; B 1.55 0.89 -1.69; Ti 1.52 -2.64 0.00; Ti -1.53 2.63 0.00; Ti 1.54 2.63 0.00; Ti 3.05 0.02 0.00; Ti -3.05 0.00 0.00; Ti -1.52 -2.64 0.00; Ti -0.01 0.00 3.26; Ti -0.01 0.00 -3.26"}, "the highest saddle, in r²SCAN": {"on a hop in which": "an atom of Ti moves 2.98 Å", "that atom's nearest atoms' distances, Å": {"B": [2.08, 2.08, 2.11, 2.12], "Ti": [2.6]}, "guest's nearest atoms' distances, Å": {"B": [2.44, 2.44, 2.44, 2.44, 2.46, 2.46, 2.46, 2.46, 2.48, 2.48, 2.48, 2.48], "Ti": [3.0, 3.01, 3.07, 3.08, 3.12]}, "guest's Bader charge, e": 1.53, "guest's Bader volume, Å³": 11.2, "guest's moment, μB": 0.0, "relaxation volume, Å³": 14.5, "atoms around the guest (x y z from it, Å)": "B 1.47 -0.90 1.73; B 1.47 -0.90 -1.73; B 1.49 0.89 -1.71; B 1.49 0.89 1.71; B -0.07 1.78 -1.69; B -0.07 1.78 1.69; B -0.07 -1.78 1.69; B -0.07 -1.78 -1.69; B -1.61 0.88 1.67; B -1.61 0.88 -1.67; B -1.61 -0.89 -1.67; B -1.61 -0.89 1.67; Ti 1.37 2.67 0.00; Ti 1.45 -2.64 0.00; Ti -1.60 2.62 0.00; Ti -1.59 -2.64 0.00; Ti -3.12 0.00 0.00; Ti -0.08 -0.01 -3.27; Ti -0.08 -0.01 3.27"}, "path": {"about": "Energies here are r²SCAN's with the quicker settings, over form A, which is the lowest with the final ones. These hops can be repeated without end, and each round advances the guest by 1.51 Å along [0 1 0] on average.", "forms": {"A": {"energy, eV": 0.0, "form": "The guest is on a site of Ti, 0.0 Å from its centre. Empty site: Ti (5.2 Å from the guest)."}, "B": {"energy, eV": 0.03, "form": "The guest is on a site of Ti, 0.07 Å from its centre. Empty site: Ti (3.0 Å from the guest)."}}, "hops": [{"from": "A", "to": "B", "in which": "an atom of Ti moves 2.98 Å", "top, eV": 5.78}, {"from": "B", "to": "B", "in which": "the guest moves 2.89 Å", "top, eV": 4.54}, {"from": "B", "to": "A", "in which": "an atom of Ti moves 2.98 Å", "top, eV": 5.78}]}, "run_times": ["r²SCAN relaxation of the perfect supercell, in our DFT code (192 atoms): 76 s on 16 vCPUs (AMD EPYC).", "r²SCAN single points at the full cutoff, on the fine mesh with a search for lower electronic states, and on the coarse mesh, in our DFT code, 2 runs (191 to 192 atoms): 804 to 831 s each on 16 vCPUs (AMD EPYC, Intel Xeon).", "single points in PBEsol, RPBE, optB86b-vdW, in our DFT code, 2 runs (191 to 192 atoms): 163 to 170 s each on 8 vCPUs (AMD EPYC).", "relaxations of a reference crystal or molecule in each functional, in our DFT code, 8 runs (2 to 36 atoms): 6 to 49 s each on 8 vCPUs (AMD EPYC, Intel Xeon).", "a search for forms and paths with the learned potential PET-OMat-S 1.0, which only proposes structures (191 atoms): 800 s on 8 vCPUs (Intel Xeon).", "a stretch of the search for the lowest path, which is many r²SCAN relaxations and elastic bands, in our DFT code (191 atoms): 111 s on one H100.", "r²SCAN single points at the full cutoff, on the fine mesh with a search for lower electronic states, and on the coarse mesh, in our DFT code, 6 runs (191 to 192 atoms): 29 to 35 s each on one H100.", "single points in PBEsol, RPBE, optB86b-vdW, in our DFT code, 2 runs (191 to 192 atoms): 12 to 27 s each on one H100.", "a search for single sites' forms with the learned potential PET-OMat-S 1.0, which only proposes structures, 2 runs (191 to 192 atoms): 116 to 612 s each on 4 vCPUs (AMD EPYC).", "r²SCAN relaxations of one site, in our DFT code, 2 runs (191 to 192 atoms): 74 to 97 s each on 8 vCPUs (AMD EPYC, AMD EPYC 9755)."]}